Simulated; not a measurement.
{"formula": "Mg2Ga", "space_group": "Cmcm", "property": "optical response and colour of a metal", "method": {"name": "r²SCAN", "program": "dft", "known_error": "In our tests on 21 metals, its reflectance near 633 nm missed the measured one by 4 percentage points in the median, but by 19 to 28 in copper, TiN and AuAl₂, and in an earlier test by 38 in VN."}, "notes": ["The spectrum is that of independent particles, without local fields or spin–orbit coupling. The free electrons' damping isn't calculated, but taken as 0.1 eV. The transitions between bands are smeared by 0.1 eV, and their lifetimes, which would smooth peaks and dips, are left out.", "A reflectance is a flat surface's at normal incidence, and the colour is that of its mirror reflection in daylight. They and ε are means over polarisations. The film is free-standing and has that mean ε, and the sunlight is AM1.5G. The sphere is far smaller than the wavelength, and a value for a range is a mean over photon energy.", "The lowest plasmon is taken as the first energy at which ε₁ rises through zero with an ε₂ under 2, or under 5 if that zero is sharp. The strongest peak of energy loss can lie far higher. Over 8 eV ε₁ often grazes zero, so the plasmon can be many eV wide, and another zero could have counted. Its energy hasn't been tested against measurement."], "structure": {"cell": {"a": 3.338, "b": 14.755, "c": 4.796}, "sites": [["Mg", "4c", 0, 0.0614, 0.25], ["Mg", "4c", 0, 0.7341, 0.25], ["Ga", "4c", 0, 0.3921, 0.25]], "relaxed_in": "r²SCAN", "starting_structure": "a calculated one from the Alexandria database"}, "values": {"unscreened_plasma_energy_of_free_electrons_eV": 6.79, "least_unscreened_plasma_energy_over_polarisations_eV": 5.22, "polarisation_of_plasmon_and_onset": "along a", "lowest_plasmon_eV": 12.46, "interband_onset_eV": null, "reflectance_percent": {"450 nm": 84, "550 nm": 83, "633 nm": 82, "650 nm": 81}, "permittivity_at_633_nm": {"ε1": -36, "ε2": 32}, "interband_ε2": {"0.5 eV": 71, "0.75 eV": 62, "1 eV": 61, "1.25 eV": 84, "1.5 eV": 56, "2 eV": 29, "3 eV": 7.3, "5 eV": 1.3}, "plasmonic_quality_−ε1/ε2_at_633_nm": 1.1, "colour_CIELAB": {"L*": 93, "a*": 0, "b*": -1, "C*": 1}, "sunlight_absorbed_by_an_opaque_piece_percent": 19, "daylight_through_a_10_nm_film_percent": 12, "width_of_hyperbolic_range_eV": 0.0, "absorption_of_a_small_sphere_in_water_um2_per_um3": {"400 to 700 nm": 5.6, "700 to 1350 nm": 1.8}, "mean_interband_ε2_from_800_to_2500_nm": 66}, "ground_state": {"method": "r²SCAN", "program": "dft", "energy_above_hull_meV_per_atom": 74, "magnetic_order": "none"}, "notes_on_the_results": {"notes": ["The free electrons' plasma energy is 6.79 eV (8.1 along a, 5.2 along b and 6.7 along c). The plasmon is given for light polarised along a, where the crystal conducts best. With the transitions between bands, the lowest plasmon lies at 12.46 eV, where that polarisation's ε₁ rises through zero and ε₂, with the free electrons' part, is 0.09.", "Up to 8 eV, the mean ε₂ of the transitions between bands has a local peak of 84 at 1.2 eV. For light polarised along a, the ε₂ of the transitions between bands is already over 1 at 0.3 eV, the lowest energy that is looked at, so no onset is given. A clear window, in which it stays under 1 just above the plasmon, is looked for only where the plasmon lies under 5 eV.", "At 633 nm, depending on the polarisation, it reflects 83% along a, 82% along b and 81% along c, a contrast of 2 points.", "The absorption of a small sphere of it in water has no strong, clear peak between 0.5 and 5 eV, but rises to 86 μm² per μm³ by 5 eV. The sphere's plasmon needs ε₁ near −3.5 and a small ε₂.", "From 0.74 eV to 1.26 eV, ε₁ is negative for one polarisation and positive for another. But to count as hyperbolic it has to be larger in size than ε₂ in both, and no such range is 0.05 eV wide. Within that stretch it comes nearest at 1.12 eV, where ε is −47 + 50i along a, 34 + 79i along b and −6.2 + 75i along c.", "The remaining notes are on the crystal's structure and ground state.", "The crystal lies 74 meV per atom above another structure of this formula, a measured one (COD 1523635) in space group P-62c."]}, "run_times": {"this_property": ["r²SCAN single point with independent-particle optics (6 atoms, 560 k-points, 280-point k-mesh for the optics, 71 bands, k·p interpolation between the k-points): 60 s on 4 vCPUs (Intel Xeon)."]}}